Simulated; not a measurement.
{"formula": "CrOF", "space_group": "P2_1/m", "property": "electric field gradients and quadrupole couplings", "method": {"name": "r²SCAN+U (U = 1 eV on Cr)", "program": "dft", "known_error": "In our tests on 74 crystals, none a known magnet or with a U, 83 quadrupole couplings lay typically 10% from the measured ones, but small ones can be far off, and in four salts with nearly degenerate d orbitals Fe's Mössbauer splittings were mostly 1.6 to 3 times too large."}, "notes": ["The gradients are for atoms at rest. Vzz is the tensor's principal value of largest size. A coupling is the size of eQVzz/h, for the isotope's tabulated quadrupole moment Q (Stone, IAEA, INDC(NDS)-0833, 2021). A site's number counts its element's sites in the structure's order.", "The gradients are those of the magnetic state, whose order, uneven filling of the orbitals or slight distortion can give a site a gradient or an asymmetry that the structure's symmetry forbids. Where it makes a site's atoms differ, the largest is given. An NQR line leaves out the hyperfine field of that order, which would split it.", "The remaining notes are on the crystal's structure and ground state.", "In our tests on oxides, the gap in r²SCAN with a U missed measured ones by 0.5 eV on average, and was about as often too wide as too narrow.", "r²SCAN+U can choose the wrong magnetic order, or give one to a crystal that really has none."], "caution": "Some of these results are doubtful; see the notes after them.", "structure": {"cell": {"a": 7.623, "b": 2.993, "c": 12.726, "beta": 84.18}, "sites": [["Cr", "2e", 0.1609, 0.25, 0.4577], ["Cr", "2e", 0.3364, 0.25, 1.0301], ["Cr", "2e", 0.7277, 0.25, 0.3419], ["Cr", "2e", 0.619, 0.25, 0.7592], ["O", "2e", 0.5207, 0.25, 0.2715], ["O", "2e", 0.5285, 0.25, 0.9167], ["O", "2e", 0.9117, 0.25, 0.4389], ["O", "2e", 0.7572, 0.25, 0.6281], ["F", "2e", 0.2262, 0.25, 0.1814], ["F", "2e", 0.1743, 0.25, 0.7384], ["F", "2e", 0.3666, 0.25, 0.5633], ["F", "2e", 0.7983, 0.25, 0.0174]], "relaxed_in": "r²SCAN+U (U = 1 eV on Cr)", "starting_structure": "a calculated one from the Materials Project"}, "values": {"sites": {"Cr1": {"Vzz_1e21_V_per_m2": 6.68, "asymmetry": 0.26, "isotope": "53Cr", "quadrupole_coupling_size_MHz": 24.2, "highest_NQR_line_MHz": 12.2}, "Cr2": {"Vzz_1e21_V_per_m2": 1.98, "asymmetry": 0.82, "isotope": "53Cr", "quadrupole_coupling_size_MHz": 7.17, "highest_NQR_line_MHz": 3.96}, "Cr3": {"Vzz_1e21_V_per_m2": -9.38, "asymmetry": 0.15, "isotope": "53Cr", "quadrupole_coupling_size_MHz": 34.0, "highest_NQR_line_MHz": 17.1}, "Cr4": {"Vzz_1e21_V_per_m2": -4.87, "asymmetry": 0.28, "isotope": "53Cr", "quadrupole_coupling_size_MHz": 17.7, "highest_NQR_line_MHz": 8.95}, "O1": {"Vzz_1e21_V_per_m2": -7.66, "asymmetry": 0.1, "Vzz_axis": "at 84° to its shortest bond (to Cr)", "isotope": "17O", "quadrupole_coupling_size_MHz": 4.74, "highest_NQR_line_MHz": 1.42}, "O2": {"Vzz_1e21_V_per_m2": -2.02, "asymmetry": 0.75, "Vzz_axis": "at 90° to its shortest bond (to Cr)", "isotope": "17O", "quadrupole_coupling_size_MHz": 1.25, "highest_NQR_line_MHz": 0.344}, "O3": {"Vzz_1e21_V_per_m2": 3.33, "asymmetry": 0.26, "Vzz_axis": "at 13° to its shortest bond (to Cr)", "isotope": "17O", "quadrupole_coupling_size_MHz": 2.06, "highest_NQR_line_MHz": 0.611}, "O4": {"Vzz_1e21_V_per_m2": -5.73, "asymmetry": 0.34, "Vzz_axis": "at 86° to its shortest bond (to Cr)", "isotope": "17O", "quadrupole_coupling_size_MHz": 3.55, "highest_NQR_line_MHz": 1.04}, "F1": {"Vzz_1e21_V_per_m2": -3.73, "asymmetry": 0.92}, "F2": {"Vzz_1e21_V_per_m2": -9.45, "asymmetry": 0.77}, "F3": {"Vzz_1e21_V_per_m2": -5.46, "asymmetry": 0.26}, "F4": {"Vzz_1e21_V_per_m2": -7.06, "asymmetry": 0.88}}}, "ground_state": {"method": "r²SCAN+U", "program": "dft", "energy_above_hull_meV_per_atom": 93, "magnetic_order": "ferrimagnetic"}, "notes_on_the_results": {"notes": ["By Löwdin's projections, O1's p orbital along the axis of Vzz holds 1.81 electrons, and the two across it 1.61 each on average; O3's p orbital along the axis of Vzz holds 1.63 electrons, and the two across it 1.71 each on average; O4's p orbital along the axis of Vzz holds 1.80 electrons, and the two across it 1.63 each on average. These counts move charge from anions to cations, so they compare only between sites with like neighbours, and to about 0.03 electron. In our tests an imbalance of under 0.2 electron followed the gradient poorly.", "Where the asymmetry is near 1, Vzz's sign and axis say little.", "The remaining notes are on the crystal's structure and ground state.", "The crystal's relaxation moved far from the starting structure.", "Another structure of this formula, one from the Materials Project in space group Pmmn, lies 58 meV per atom below the crystal."]}, "run_times": {"this_property": ["r²SCAN+U single point with electric field gradients (24 atoms, 140 k-points, spin-polarised): 41 s on 16 vCPUs (Intel Xeon).", "r²SCAN+U single point (24 atoms, 140 k-points, spin-polarised): 27 s on 16 vCPUs (AMD EPYC).", "Together these used 18 vCPU-minutes."]}}